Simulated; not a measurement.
{"formula": "CsRb(SeH)2", "space_group": "Pm", "property": "orbital make-up of the electronic states", "method": {"name": "r²SCAN+rVV10, with Löwdin's projections of the states", "program": "our DFT code", "known_error": "In our tests on 61 crystals, our DFT code and VASP agreed within 0.05 eV on a centre and 1 point on a share nine times in ten, but another choice of orbitals often changes a share by 10 to 60% of itself, and typically moves a centre by 0.1 eV, or by 0.3 for an early metal's d and 0.7 for a metal's p."}, "notes": ["Our DFT code projects the states on free atoms' orbitals, made orthogonal by Löwdin's method, and our own script averages over energy, so counts and shares are approximate.", "A shell's centre is the mean energy of the middle 80% of its filled states, over all its element's atoms, and its marks are the means around their 10% and 90% points. Its count includes its share of the bonds, so a formally empty shell has one too.", "Energies are from the valence-band top, and states are counted down to −12 eV, or −17 for Cs 5p, Rb 4p and Se 4p. A shell may have gaps between its marks, so its centre is a mean and needn't be a level. Weight in a distant band can pull a mark far out, and the centre too.", "The shares of the highest filled and the lowest empty state are means over any states that are degenerate with them. Those within 0.3 eV can differ, since a flatter band nearby can outweigh that state.", "The empty d shell of Cs isn't projected on, so the other atoms' shares take in part of that weight.", "These states are calculated without spin–orbit coupling, which would split Cs 5p, Rb 4p and Se 4p.", "The remaining notes are on the crystal's structure and ground state.", "The gap in r²SCAN+rVV10 is typically 20 to 30% too narrow, by our tests."], "caution": "Some of these results are doubtful; see the notes after them.", "values": {"filled_shells": {"Cs 5p": {"electrons_per_atom": 6.0, "centre_eV": -7.57, "lower_mark_eV": -7.7, "upper_mark_eV": -7.4}, "Rb 4p": {"electrons_per_atom": 6.0, "centre_eV": -10.36, "lower_mark_eV": -10.4, "upper_mark_eV": -10.3}, "H 1s": {"electrons_per_atom": 0.6, "centre_eV": -4.0, "lower_mark_eV": -4.4, "upper_mark_eV": -3.8}, "Se 4p": {"electrons_per_atom": 4.9, "centre_eV": -1.17, "lower_mark_eV": -4.1, "upper_mark_eV": -0.3}}, "shares_within_0.3_eV_of_the_valence_band_top_percent": {"Se 4p": 96, "the rest": 4}, "shares_within_0.3_eV_of_the_conduction_band_bottom_percent": {"Se 4p": 10, "H 1s": 8, "the rest": 82}, "shares_of_the_highest_filled_state_percent": {"Se 4p": 97, "the rest": 3}, "shares_of_the_lowest_empty_state_percent": {"Se 4p": 6, "H 1s": 5, "the rest": 89}}, "structure": {"cell": {"a": 4.628, "b": 5.593, "c": 7.26, "beta": 103.45}, "sites": [["Cs", "1a", 0, 0, 0], ["Rb", "1b", 0.4912, 0.5, 0.5119], ["H", "1a", 0.708, 0, 0.3634], ["H", "1b", 0.7975, 0.5, 0.1401], ["Se", "1a", 0.9942, 0, 0.5036], ["Se", "1b", 0.4977, 0.5, 0.0151]], "relaxed_in": "r²SCAN+rVV10", "starting_structure": "a calculated one from the Open Quantum Materials Database"}, "ground_state": {"method": "r²SCAN+rVV10", "program": "our DFT code", "energy_above_hull_meV_per_atom": 34, "magnetic_order": "none"}, "notes_on_the_results": {"notes": ["The highest energy at which Cs 5p holds most of the states is −7.40 eV, and the next band begins 2.95 eV above that. The highest energy at which Rb 4p holds most of the states is −10.20 eV, and the next band begins 2.35 eV above that.", "The rest of the states lies in shells that aren't named, such as most elements' outer s, or in no orbital, as between the atoms. At the conduction-band bottom it is so large that the named shells are a poor description. Most metals' empty p shells aren't projected on, so their neighbours' counts and shares take in part of that weight."]}, "run_times": {"this_property": ["Our DFT code, r²SCAN+rVV10 single point with density of states (6 atoms, 120 k-points, 960-point k-mesh for the density of states): 19 s on 16 vCPUs (AMD EPYC)."]}}